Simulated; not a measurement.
{"formula": "BaSrGa2Ge2", "space_group": "P6_3/mmc", "property": "phonon-limited electrical resistivity", "method": {"name": "Harmonic phonons and their coupling to the electrons by linear response in r²SCAN, without spin–orbit coupling, and then the Boltzmann equation, whose result our own script scales to the converged plasma energy", "program": "dft", "known_error": "In our tests it gave 0.35 to 1.6 times the measured resistivities of 37 compounds, and typically 0.85 times."}, "notes": ["Ba and Sr are ordered here on sites with like surroundings, over which a real sample may mix them at random. The resistivity is the ordered model's. Scattering by disorder is left out, and can far outweigh the phonons', so the disordered alloy's may be many times higher.", "The mesh of phonons stands for a supercell 13 Å wide. The electrons' smearing of 0.4 eV, with which the phonons were calculated, can hide a weak charge-density wave. For the sums over the Fermi surface, the phonons and their coupling were interpolated onto a much denser mesh.", "The resistivity that is given without an axis is the inverse of the conductivity's mean over directions, the mean free path is a mean too, and the plasma energy a root mean square.", "In our tests on 20 superconductors, λ in r²SCAN was typically 1.5 times the value inferred from experiment."], "caution": "Some of these results are doubtful; see the notes after them.", "structure": {"cell": {"a": 4.284, "c": 19.925}, "sites": [["Ba", "2b", 0, 0, 0.25], ["Sr", "2a", 0, 0, 0], ["Ga", "4f", "1/3", "2/3", 0.1341], ["Ge", "4f", "1/3", "2/3", 0.6082]], "relaxed_in": "r²SCAN", "starting_structure": "a calculated one from the Open Quantum Materials Database"}, "values": {"resistivity_300K_microohm_cm": 130, "resistivity_by_axis_300K_microohm_cm": {"a": 130, "c": 140}, "resistivity_rise_300K_percent_per_K": 0.34, "resistivity_77K_microohm_cm": 30, "resistivity_of_8nm_wire_along_best_of_three_axes_300K_microohm_cm": 160, "current_weighted_mean_free_path_300K_nm": 2.0, "drude_lifetime_300K_fs": 3.6, "electronic_thermal_conductivity_by_wiedemann_franz_300K_W_per_m_K": 5.4, "plasma_energy_eV": 3.2, "plasma_energy_by_axis_eV": {"a": 3.1, "c": 3.4}, "root_mean_square_fermi_speed_1e6_m_per_s": 0.52, "states_of_both_spins_at_fermi_level_per_eV_per_atom": 0.38, "electron_phonon_coupling_lambda": 1.11, "transport_electron_phonon_coupling": 1.15, "phonon_energy_below_which_half_of_the_transport_coupling_lies_meV": 6.4, "phonon_energy_below_which_half_of_the_resistivity_at_77K_lies_meV": 6.3}, "ground_state": {"method": "r²SCAN", "program": "dft", "energy_above_hull_meV_per_atom": 1, "magnetic_order": "none"}, "notes_on_the_results": {"notes": ["In μΩ cm, the resistivity is 1207 times the transport coupling, λ_tr, over the square of the plasma energy in eV, times 0.99 for how fully 300 K excites the phonons, and times 0.99 for the rest: the current favours the states that scatter least, and the bands change within kT of the Fermi level. The rise with temperature and the value at 77 K are by Ziman's formula, which at 77 K lay 10 to 80% above the full Boltzmann equation in our tests.", "The mean free path is so short that a real crystal's resistivity would begin to saturate, below the value given. The wire is a square one along a, the best of three directions at right angles, whose walls scatter every electron diffusely. Wires in other directions may differ: in our two tests on cubic metals, they gave up to 7% more in NiAl, and about twice as much in ReO₃.", "The mean free path isn't scaled to the converged plasma energy, and its convergence with the mesh for the Fermi surface wasn't checked. With an eighth of the points on the mesh for the Fermi surface, the resistivity comes out 1% lower, and changes by up to 2% along single directions, and the wire's differs by 1%. The full mesh's density of states is within 3% of the converged one. The phonons' own mesh wasn't refined. The phonons were calculated directly at none of the wavevectors that would double the primitive cell, so an instability there could be missed."]}, "run_times": {"this_property": ["r²SCAN single point, 2 runs (12 atoms): 10 s (54 k-points) and 40 s (432 k-points) on 4 vCPUs (Intel Xeon).", "r²SCAN relaxation (12 atoms, 162 k-points, 2 steps): 16 s on 16 vCPUs (Intel Xeon).", "r²SCAN DFPT electron–phonon coupling with its ground state, Boltzmann resistivity and Eliashberg equations (12 atoms, 243 k-points, 9-point q-mesh, 4,608-point fine k- and q-mesh): 48 min on 60 vCPUs (Intel Xeon).", "Together these used 48 vCPU-hours."]}}